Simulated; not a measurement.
{"formula": "YAuBi2", "space_group": "I4/mmm", "property": "relaxed structure and formation energy", "method": {"name": "r²SCAN+rVV10", "program": "dft"}, "notes": ["A learned potential took the relaxation's first steps, and DFT finished it. No distortion of lower symmetry was looked for, except any that an order of spins or orbitals brings, so the crystal may be unstable against one.", "The values with spin–orbit coupling rest on a further run, with no atom moved. All the others leave it out. In our tests on four compounds of Pb, formation energies lay 0.12 eV per atom below measured enthalpies on average without the coupling, and 0.03 below with it.", "The hull is built from a list of measured and predicted phases of these elements, in the same method. Most of those were relaxed by a learned potential and then loosely by DFT, which in a few left the potential's cell as it was.", "In our tests the cohesive energies of 22 transition metals missed by 0.4 eV per atom on average, and a compound carries its elements' errors in proportion.", "Without spin–orbit coupling, which lowers free atoms of Tl, Pb, Bi and Po, the cohesive energy is too high.", "The states at the Fermi level are averaged over about 0.1 eV.", "A label such as Bi1 counts that element's sites, in the structure's order.", "The formation energy is relative to hcp Y (ferromagnetic in r²SCAN+rVV10, unlike the real metal; the moments lower that metal by about 40 meV per Y atom), fcc Au and rhombohedral Bi."], "values": {"formation_energy_eV_per_atom": -0.552, "energy_above_hull_meV_per_atom": 85, "cohesive_energy_eV_per_atom": 3.86, "band_gap_eV": 0.0, "states_at_fermi_level_per_eV_per_atom": 0.38, "unenhanced_sommerfeld_coefficient_mJ_per_K2_per_mol_of_atoms": 0.91, "density_g_per_cm3": 11.31, "volume_Å3_per_atom": 25.83, "magnetic_order": "none", "formation_energy_with_spin_orbit_eV_per_atom": -0.531, "band_gap_with_spin_orbit_eV": 0.0, "states_at_fermi_level_with_spin_orbit_per_eV_per_atom": 0.38, "dimensions_of_bonding": 3, "is_polar": false, "nearest_neighbours_Å": {"Au–Bi": 2.98, "Y–Au": 3.2, "Bi–Bi": 3.24}, "neighbours": {"Y": "4 Au at 3.20 Å and 8 Bi (4 at 3.25 and 4 at 3.54 Å) [cuboctahedron; 1 more Bi at 4.14 Å]", "Au": "4 Bi at 2.98 Å, 4 Y at 3.20 Å and 4 Au at 3.24 Å", "Bi1": "4 Bi at 3.24 Å and 4 Y at 3.54 Å", "Bi2": "4 Au at 2.98 Å and 4 Y at 3.25 Å"}, "lowest_mixture_of_other_formulas": [{"formula": "Y3Au3Bi4", "space_group": "I-43d", "share_of_atoms": 0.833, "formation_energy_eV_per_atom": -0.765, "structure_is_by_analogy": true}, {"formula": "Bi", "share_of_atoms": 0.167}], "energy_above_that_mixture_meV_per_atom": 85}, "structure": {"cell": {"a": 4.577, "c": 19.734}, "sites": [["Y", "4e", 0, 0, 0.1369], ["Au", "4d", 0, 0.5, 0.25], ["Bi", "4c", 0, 0.5, 0], ["Bi", "4e", 0, 0, 0.3466]], "relaxed_in": "r²SCAN+rVV10", "before_relaxation": {"source": "a calculated one from the Alexandria database", "space_group": "I4/mmm", "cell": {"a": 4.727, "c": 19.155}, "sites": [["Y", "4e", 0, 0, 0.1397], ["Au", "4d", 0, 0.5, 0.25], ["Bi", "4c", 0, 0.5, 0], ["Bi", "4e", 0, 0, 0.3517]]}}, "notes_on_the_results": {"notes": ["Another structure of this formula, one built by analogy in space group P4/nmm, lies 22 meV per atom below the crystal. That structure has a formation energy of −0.574 eV per atom and 25.6 Å³ per atom, and is listed with 8 atoms in its primitive cell. On its own mesh of k-points, that structure's gap is zero in r²SCAN+rVV10.", "No lower state came from starting with parallel spins."], "on_the_method": {"known_error": "On compounds with a large volume per atom in our tests, it missed measured formation enthalpies by 0.06 eV per atom and volumes by 1.7% on average. Its competing phases and elements may have used any of our builds. Put on one zero, their energies agreed within 0.13 meV per atom in nine of ten, but about one magnetic run in fifty ended in another state."}}, "run_times": {"relaxation_and_ground_state": ["The learned potential PET-MAD, first guess at the structure, which DFT may not use (8 atoms): 10 s on 4 vCPUs (AMD EPYC).", "r²SCAN+rVV10 single point, 5 runs (8 atoms): from 13 s (75 k-points, spin-polarised) to 23 s (512 k-points) on 4 vCPUs (Intel Xeon), summing to 87 s.", "r²SCAN+rVV10 relaxation, 2 runs (8 atoms): 15 s (243 k-points, 7 steps) and 16 s (512 k-points, 5 steps) on 16 vCPUs (Intel Xeon).", "r²SCAN+rVV10 single point with band energies (8 atoms, 243 k-points, bands at 127 k-points): 20 s on 16 vCPUs (Intel Xeon).", "r²SCAN+rVV10 single point with density of states (8 atoms, 147 k-points, 1,176-point k-mesh for the density of states): 9 s on 16 vCPUs (Intel Xeon).", "r²SCAN+rVV10+SOC single point with density of states (8 atoms, 147 k-points, 1,176-point k-mesh for the density of states): 25 s on 16 vCPUs (Intel Xeon).", "Together these used 29 vCPU-minutes."]}}